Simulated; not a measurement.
{"formula": "Hg3ZnS4", "space_group": "P-43m", "property": "point defect", "of": {"defect": "S on Zn's site"}, "method": {"name": "HSE06 supercell at one k-point, with the atoms held where r²SCAN+rVV10 left them after a search in PBEsol, and corrected for its size", "program": "VASP 6.6.1, with our DFT code for the band gap and the permittivities, and pydefect 0.10.1 for the correction", "known_error": "This sort of defect wasn't checked systematically, but donors' levels deeper than 0.1 eV were 0.3 eV from measured ones on average, and anion vacancies' 0.5 eV."}, "notes": ["Charges from +4 to −2 were calculated, in a supercell of 48 atoms whose images lie 10.0 Å apart. There, at one mean-value k-point, away from Γ, VASP relaxed 25 defect structures with PBEsol, and then, with r²SCAN+rVV10, the best at each charge that the defect held. A relaxation stops, often at its first step in the second functional, once it is predicted to gain under 4 meV more in the first or 8 meV in the second, and that gain is counted. One that runs out of steps may have up to 50 meV left. The size correction (after Kumagai and Oba) uses a static permittivity of 18.5, from our DFT code's perturbation theory with r²SCAN. That functional gives this crystal a direct gap of only 0.44 eV, so the permittivity is a rough one, from a coarse k-mesh that avoids the points of high symmetry.", "Only the nearest neighbours are listed, so longer bonds may be left out."], "caution": "Some of these results are doubtful; see the notes after them.", "structure": {"cell": {"a": 5.757}, "sites": [["Hg", "3c", 0, 0.5, 0.5], ["Zn", "1a", 0, 0, 0], ["S", "4e", 0.2343, 0.2343, 0.2343]], "relaxed_in": "r²SCAN+rVV10", "starting_structure": "a calculated one from the Alexandria database"}, "values": {"host_band_gap_eV": 1.04, "stable_charges": [4, 2, 1, 0], "transition_levels": [{"charges": "+4/+2", "above_valence_band_eV": 0.08, "below_conduction_band_eV": 0.97}, {"charges": "+2/+1", "above_valence_band_eV": 0.29, "below_conduction_band_eV": 0.75}, {"charges": "+1/0", "above_valence_band_eV": 0.7, "below_conduction_band_eV": 0.34}]}, "ground_state": {"method": "r²SCAN+rVV10", "program": "our DFT code", "energy_above_hull_meV_per_atom": 42, "magnetic_order": "none"}, "notes_on_the_results": {"notes": ["VASP then ran HSE06 on seven of the defect's structures and on the perfect cell, with the atoms held. Those are the states that were stable in r²SCAN or might become so, and the hybrid hasn't tested any other charge. The valence-band top is the perfect cell's highest level, moved by r²SCAN's step from its k-point to the true top, and the gap of 1.0 eV is HSE06's by our DFT code. These values leave out spin–orbit coupling, which narrows the ground state's gap by 0.04 eV.", "As the Fermi level rises through the gap, the defect's charge goes from +4 to +2, then +1, then 0. (+4/+2) lies 0.08 eV above the valence-band top and 0.97 eV below the conduction-band bottom. It takes more than one electron at once (negative U), and there the charge +3 lies 0.19 eV higher. (+2/+1) lies 0.29 eV above the valence-band top and 0.75 eV below the conduction-band bottom. (+1/0) lies 0.70 eV above the valence-band top and 0.34 eV below the conduction-band bottom. No negative state was found to be stable in the gap (though the crossing (0/−1) lies only 0.39 eV inside the conduction band).", "Counting from the valence-band top, the study from r²SCAN+rVV10's energies, in the same gap, has (+2/+1) at 0.34 eV; (+1/0) at 0.64 eV.", "At a charge of +4, it has 4 S at 1.97 to 2.19 Å, where Zn had 4 S at 2.34 Å. At a charge of +2, it has 2 S at 2.02 Å, where Zn had 4 S at 2.34 Å (of which 2 S are now 2.74 to 2.81 Å away), and lies 0.3 Å off the site. At a charge of +1, with one unpaired electron and 40% of the atoms' spin on one S, it has 2 S at 2.03 Å, where Zn had 4 S at 2.34 Å (of which 2 S are now 2.97 to 2.99 Å away), and lies 0.7 Å off the site. At a charge of 0, it has 2 S at 2.10 Å, where Zn had 4 S at 2.34 Å (of which 2 S are now 2.95 to 3.20 Å away), and lies 1.0 Å off the site.", "At a charge of +4, HSE06 leaves a force of 0.8 eV/Å, net of any in the perfect cell, on an atom, so that state might gain up to some tenths of an eV by relaxing.", "That near the valence-band top, and at so high a charge, (+4/+2) and (+2/+1) may not lie in the gap at all, given the error of the correction for the cell's size.", "The remaining notes are on the crystal's structure and ground state.", "In r²SCAN+rVV10, a gap as narrow as this crystal's is often half the real one, or less."]}, "run_times": {"this_property": ["Our DFT code, r²SCAN single point, 2 runs (8 atoms): 4 s (54 k-points) and 6 s (256 k-points) on 4 vCPUs (AMD EPYC).", "Our DFT code, r²SCAN single point with band energies, 3 runs (8 atoms): from 5 s (128 k-points, bands at 2 k-points) to 12 s (128 k-points, bands at 48 k-points) on 4 vCPUs (AMD EPYC), summing to 25 s.", "Our DFT code, HSE06 single point with band energies (8 atoms, 5×5×5 k-mesh, bands at 2 k-points): 45 s on 16 vCPUs (AMD EPYC).", "Our DFT code, r²SCAN DFPT permittivity and Born charges with their ground state (8 atoms, 54 k-points): 1.7 min on 4 vCPUs (AMD EPYC).", "Our DFT code, r²SCAN DFPT Γ-point phonons with their ground state (8 atoms, 54 k-points): 9.4 min on 4 vCPUs (AMD EPYC).", "pydefect, finite-size charge corrections, 32 runs: 2 to 3 s each on 4 vCPUs, summing to 68 s.", "Its runs, timed or not, include those on the perfect crystal, and the semilocal search for the defect's structures."]}}